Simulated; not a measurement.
{"formula": "Pb2TmSbO6", "space_group": "C2/c", "property": "elastic stiffness", "method": {"name": "r²SCAN, from the stresses under strains of about 1% with the atoms relaxed, at 0 K", "program": "our DFT code", "known_error": "In our tests of r²SCAN on semiconductors and insulators without moments, the bulk modulus was typically 6% from the measured one (167 crystals), and the shear modulus 4%, mostly too high (57)."}, "notes": ["The constants are the independent ones, in Voigt's notation, with x along a and y in the plane of a and b.", "The first three moduli are a polycrystal's, as Hill's means of Reuss's and Voigt's bounds, and they give the sound speeds and the Debye temperature. The hydrostatic bulk modulus is a single crystal's, in the limit of zero pressure. The minimum conductivity is Cahill's estimate of what vibrations alone would carry in the same solid fully disordered, at high temperature, and isn't the crystal's.", "An elastically stable crystal can still have unstable vibrations.", "With 4f held in the core, any softening from those electrons' order or their response to a strain is left out. In our tests on 19 such crystals of trivalent lanthanides, eight of them elements, the bulk modulus was typically 4% from the measured one.", "The values leave out spin–orbit coupling.", "The remaining notes are on the crystal's structure and ground state.", "Tm is calculated as trivalent, with its 4f electrons held in the core, so their moment and levels are left out. Its PAW file is pslibrary's, regenerated with an added f projector that was set by agreement with VASP.", "Tm's empty 4f level may really lie below the conduction band, and narrow the gap.", "The gap in r²SCAN is usually too narrow, unless a real 4f level lies inside it.", "With spin–orbit coupling a gap in r²SCAN is usually too narrow, so it needn't be nearer the real one than the gap without.", "The ground state's values with spin–orbit coupling are our DFT code's without it, plus the changes that VASP finds in r²SCAN, since our DFT code can't add it with our PAW files that hold 4f electrons in the core."], "caution": "The crystal's structure or ground state is in some doubt; see the notes after the results.", "structure": {"cell": {"a": 10.132, "b": 5.83, "c": 10.116, "beta": 108.8}, "sites": [["Pb", "8f", 0.1313, 0.2153, 0.628], ["Tm", "4e", 0, 0.2529, 0.25], ["Sb", "4c", 0.25, 0.25, 0], ["O", "8f", 0.1014, 0.2089, 0.0884], ["O", "8f", 0.1462, 0.0315, 0.8521], ["O", "8f", 0.1535, 0.488, 0.381]], "relaxed_in": "r²SCAN", "starting_structure": "a calculated one from the Materials Project"}, "values": {"bulk_modulus_GPa": 128, "shear_modulus_GPa": 65.9, "young_modulus_GPa": 169, "poisson_ratio": 0.28, "elastically_stable": true, "elastic_constants_GPa": {"C11": 205, "C12": 66.6, "C13": 107, "C22": 190, "C23": 97.2, "C33": 238, "C44": 77.6, "C55": 73.7, "C66": 65.2, "C15": -7.6, "C25": 19.9, "C35": 6.7, "C46": 11.0}, "density_g_per_cm3": 9.41, "hydrostatic_bulk_modulus_GPa": 126, "bulk_modulus_bounds_GPa": [126, 130], "shear_modulus_bounds_GPa": [64.4, 67.5], "universal_anisotropy_index": 0.28, "bulk_over_shear_modulus": 1.94, "young_moduli_along_x_y_z_GPa": [151, 142, 159], "linear_compressibilities_along_x_y_z_per_TPa": [2.93, 3.58, 1.45], "longitudinal_sound_speed_km_per_s": 4.79, "transverse_sound_speed_km_per_s": 2.65, "mean_sound_speed_km_per_s": 2.95, "debye_temperature_K": 363, "minimum_lattice_thermal_conductivity_W_per_m_K": 0.96}, "ground_state": {"method": "r²SCAN", "program": "our DFT code", "energy_above_hull_meV_per_atom": 18, "magnetic_order_without_4f_moments": "none"}, "notes_on_the_results": {"notes": ["The remaining notes are on the crystal's structure and ground state.", "The ground state's band edges weren't searched for again with spin–orbit coupling, so its gap with that may be too wide."]}, "run_times": {"this_property": ["Our DFT code, r²SCAN relaxation in a fixed cell for the elastic constants, 9 runs (20 atoms, 64 k-points): from 13 s (2 steps) to 59 s (6 steps) on 16 vCPUs (Intel Xeon), summing to 4.5 min."]}}